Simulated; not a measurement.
{"material": "amorphous La₂Si₂O₇ on 4H-SiC", "family": "amorphous insulators on GaN and silicon carbide", "design": {"channel": "4H-SiC", "host": "La", "guest": "Si", "share": 0.5, "nitrogen": 0}, "what": "one periodic stack of amorphous La₂Si₂O₇ and 4H-SiC(0001), with two interfaces", "formula": "La18C120H24O75Si138", "method": "Quenched from the melt with the learned potential PET-MAD, and partly relaxed in r²SCAN with the channel's inner planes held. The barriers use this stack's line-up, HSE06 edges for the channel, and dielectric-dependent PBE0 edges for the vibrating glass. The channel is two mirrored halves, whose backs are capped with hydrogen and face each other across a gap.", "check_against_measurements": {"summary": "Barriers for holes were compared with 18 photoemission values from three groups, mostly of simple oxides on GaN. A change of insulator within one group's values was 0.63 eV off, against 1.03 eV for predicting no change, but among the metal oxides alone it was hardly better than predicting no change. Barriers for electrons failed the same check (1.6 eV off, no better than no change), and oxynitrides, the interface's own dipole and the other properties are unchecked.", "properties": {"barrier for holes": {"bar": "missed, with an error in a change of 0.63 eV, where 0.5 was allowed and predicting no change gives 1.03", "least_change_taken_as_resolved": "0.65 eV"}}, "failed": {"barrier for electrons": "an error in a change of 1.63 eV, against a bar of 0.50 and 1.60 for predicting no change"}}, "known_limit": "Against 12 measured cases on GaN and SiC, ten of this method's conduction edges were within about 0.8 eV, as often high as low. MgO's was about 3 eV too low, and that of an oxide of Al and Ti 1.5 eV too high. So a change in the barrier for electrons between insulators was no better than predicting none.", "caveats": ["By our own rule, a cell is partly crystallised if its cations' strongest Bragg peak is over half a perfect crystal's. Glassy ones have 0.15 to 0.4 of it, and some lie between.", "The hybrid's gaps of these glasses can miss those of real films by about 2 eV either way. Silica's is 9.9 eV against a measured 8.9 (Afanas'ev and Stesmans, 2000), and MgO's barriers on GaN are 2.3 eV for holes and 0.1 for electrons, against a measured 1.2 and 2.8 (Supardan and colleagues, 2019)."], "against_photoemission": "This very pair wasn't compared. In the check's SiO₂ on 4H-SiC, the insulator's conduction edge over the channel's valence edge is 0.13 eV above one group's measured value, and the barrier for holes is 0.88 eV above one group's measured value. This design may miss by another amount.", "quench_ps": 13.8, "partly_crystallised": false, "strongest_bragg_peak_of_the_cations": 0.267, "barriers_ev": {"electrons": 1.349, "holes": 2.266}, "r2scan_gap_at_one_k_point_ev": 2.825, "largest_force_left_ev_angstrom": 0.067, "structure_from_learned_potential": {"lattice_angstrom": [[9.228, 5.328, 0.0], [-9.228, 5.328, 0.0], [0.0, 0.0, 45.987]], "sites_fractional": [["Si", 0.9959, 0.5003, 0.5976], ["Si", 0.1656, 0.8368, 0.5947], ["Si", 0.0016, 0.0041, 0.5953], ["Si", 0.1624, 0.3353, 0.5966], ["Si", 0.3341, 0.6677, 0.5989], ["Si", 0.3324, 0.1702, 0.593], ["Si", 0.5, 0.503, 0.5953], ["Si", 0.6665, 0.8308, 0.5972], ["Si", 0.4971, 0.0024, 0.5958], ["Si", 0.6628, 0.3349, 0.5968], ["Si", 0.8272, 0.6706, 0.5947], ["Si", 0.8259, 0.1624, 0.5958], ["C", 0.1659, 0.6678, 0.5844], ["C", 0.331, 0.0012, 0.5811], ["C", 0.1649, 0.1706, 0.5814], ["C", 0.3308, 0.5014, 0.5831], ["C", 0.5002, 0.8343, 0.5838], ["C", 0.4994, 0.3358, 0.582], ["C", 0.6632, 0.668, 0.581], ["C", 0.8321, 0.9981, 0.583], ["C", 0.6634, 0.1692, 0.5824], ["C", 0.8308, 0.5024, 0.5834], ["C", 0.9985, 0.8351, 0.5819], ["C", 0.995, 0.3335, 0.5831], ["Si", 0.1668, 0.6666, 0.5419], ["Si", 0.333, 0.9998, 0.5405], ["Si", 0.166, 0.1676, 0.5407], ["Si", 0.3328, 0.5006, 0.5417], ["Si", 0.5001, 0.8329, 0.542], ["Si", 0.5003, 0.3339, 0.5409], ["Si", 0.6658, 0.6672, 0.5406], ["Si", 0.8329, 0.9993, 0.5414], ["Si", 0.6662, 0.1674, 0.5413], ["Si", 0.8329, 0.5, 0.5416], ["Si", 0.9998, 0.8337, 0.5408], ["Si", 0.9991, 0.3335, 0.5416], ["C", 0.1667, 0.5, 0.5276], ["C", 0.3333, 0.8333, 0.5276], ["C", 0.1667, 1.0, 0.5276], ["C", 0.3333, 0.3333, 0.5276], ["C", 0.5, 0.6667, 0.5276], ["C", 0.5, 0.1667, 0.5276], ["C", 0.6667, 0.5, 0.5276], ["C", 0.8333, 0.8333, 0.5276], ["C", 0.6667, 1.0, 0.5276], ["C", 0.8333, 0.3333, 0.5276], ["C", 0.0, 0.6667, 0.5276], ["C", 0.0, 0.1667, 0.5276], ["Si", 0.1667, 0.5, 0.4864], ["Si", 0.3333, 0.8333, 0.4864], ["Si", 0.1667, 1.0, 0.4864], ["Si", 0.3333, 0.3333, 0.4864], ["Si", 0.5, 0.6667, 0.4864], ["Si", 0.5, 0.1667, 0.4864], ["Si", 0.6667, 0.5, 0.4864], ["Si", 0.8333, 0.8333, 0.4864], ["Si", 0.6667, 1.0, 0.4864], ["Si", 0.8333, 0.3333, 0.4864], ["Si", 0.0, 0.6667, 0.4864], ["Si", 0.0, 0.1667, 0.4864], ["C", 0.1667, 0.6667, 0.4727], ["C", 0.3333, 0.0, 0.4727], ["C", 0.1667, 0.1667, 0.4727], ["C", 0.3333, 0.5, 0.4727], ["C", 0.5, 0.8333, 0.4727], ["C", 0.5, 0.3333, 0.4727], ["C", 0.6667, 0.6667, 0.4727], ["C", 0.8333, 0.0, 0.4727], ["C", 0.6667, 0.1667, 0.4727], ["C", 0.8333, 0.5, 0.4727], ["C", 0.0, 0.8333, 0.4727], ["C", 0.0, 0.3333, 0.4727], ["Si", 0.1667, 0.6667, 0.4316], ["Si", 0.3333, 0.0, 0.4316], ["Si", 0.1667, 0.1667, 0.4316], ["Si", 0.3333, 0.5, 0.4316], ["Si", 0.5, 0.8333, 0.4316], ["Si", 0.5, 0.3333, 0.4316], ["Si", 0.6667, 0.6667, 0.4316], ["Si", 0.8333, 0.0, 0.4316], ["Si", 0.6667, 0.1667, 0.4316], ["Si", 0.8333, 0.5, 0.4316], ["Si", 0.0, 0.8333, 0.4316], ["Si", 0.0, 0.3333, 0.4316], ["C", 1.0, 0.5, 0.4181], ["C", 0.1667, 0.8333, 0.4181], ["C", 0.0, 0.0, 0.4181], ["C", 0.1667, 0.3333, 0.4181], ["C", 0.3333, 0.6667, 0.4181], ["C", 0.3333, 0.1667, 0.4181], ["C", 0.5, 0.5, 0.4181], ["C", 0.6667, 0.8333, 0.4181], ["C", 0.5, 1.0, 0.4181], ["C", 0.6667, 0.3333, 0.4181], ["C", 0.8333, 0.6667, 0.4181], ["C", 0.8333, 0.1667, 0.4181], ["Si", 1.0, 0.5, 0.3769], ["Si", 0.1667, 0.8333, 0.3769], ["Si", 0.0, 0.0, 0.3769], ["Si", 0.1667, 0.3333, 0.3769], ["Si", 0.3333, 0.6667, 0.3769], ["Si", 0.3333, 0.1667, 0.3769], ["Si", 0.5, 0.5, 0.3769], ["Si", 0.6667, 0.8333, 0.3769], ["Si", 0.5, 1.0, 0.3769], ["Si", 0.6667, 0.3333, 0.3769], ["Si", 0.8333, 0.6667, 0.3769], ["Si", 0.8333, 0.1667, 0.3769], ["C", 0.1667, 0.6667, 0.3632], ["C", 0.3333, 0.0, 0.3632], ["C", 0.1667, 0.1667, 0.3632], ["C", 0.3333, 0.5, 0.3632], ["C", 0.5, 0.8333, 0.3632], ["C", 0.5, 0.3333, 0.3632], ["C", 0.6667, 0.6667, 0.3632], ["C", 0.8333, 0.0, 0.3632], ["C", 0.6667, 0.1667, 0.3632], ["C", 0.8333, 0.5, 0.3632], ["C", 0.0, 0.8333, 0.3632], ["C", 0.0, 0.3333, 0.3632], ["H", 0.1667, 0.6667, 0.3399], ["H", 0.3333, 0.0, 0.3399], ["H", 0.1667, 0.1667, 0.3399], ["H", 0.3333, 0.5, 0.3399], ["H", 0.5, 0.8333, 0.3399], ["H", 0.5, 0.3333, 0.3399], ["H", 0.6667, 0.6667, 0.3399], ["H", 0.8333, 0.0, 0.3399], ["H", 0.6667, 0.1667, 0.3399], ["H", 0.8333, 0.5, 0.3399], ["H", 0.0, 0.8333, 0.3399], ["H", 0.0, 0.3333, 0.3399], ["Si", 0.0009, 0.5016, 0.0016], ["Si", 0.1719, 0.8363, 0.999], ["Si", 0.0014, 0.0028, 0.9989], ["Si", 0.1684, 0.3364, 0.9997], ["Si", 0.3295, 0.666, 0.0024], ["Si", 0.3366, 0.1726, 0.9973], ["Si", 0.5068, 0.509, 0.998], ["Si", 0.6651, 0.8334, 0.9999], ["Si", 0.5037, 0.0058, 0.0017], ["Si", 0.6687, 0.3363, 0.0019], ["Si", 0.8369, 0.6694, 0.9995], ["Si", 0.8353, 0.1691, 0.0013], ["C", 0.166, 0.6689, 0.0149], ["C", 0.3363, 0.0055, 0.0127], ["C", 0.1695, 0.1705, 0.0123], ["C", 0.3373, 0.5018, 0.0132], ["C", 0.4986, 0.835, 0.0134], ["C", 0.5021, 0.3397, 0.0123], ["C", 0.6692, 0.6702, 0.0134], ["C", 0.8321, 0.0004, 0.013], ["C", 0.6691, 0.1698, 0.0152], ["C", 0.8349, 0.5018, 0.0139], ["C", 0.0043, 0.8365, 0.013], ["C", 0.002, 0.3343, 0.0142], ["Si", 0.1662, 0.6674, 0.0554], ["Si", 0.3333, 0.0012, 0.0544], ["Si", 0.1673, 0.1673, 0.054], ["Si", 0.3344, 0.4998, 0.0547], ["Si", 0.4998, 0.8337, 0.055], ["Si", 0.4999, 0.3348, 0.0543], ["Si", 0.667, 0.6671, 0.0546], ["Si", 0.8332, 0.9996, 0.0546], ["Si", 0.667, 0.1672, 0.0557], ["Si", 0.8337, 0.5006, 0.055], ["Si", 0.001, 0.8339, 0.0542], ["Si", 0.0004, 0.3332, 0.0551], ["C", 0.1667, 0.5, 0.0683], ["C", 0.3333, 0.8333, 0.0683], ["C", 0.1667, 1.0, 0.0683], ["C", 0.3333, 0.3333, 0.0683], ["C", 0.5, 0.6667, 0.0683], ["C", 0.5, 0.1667, 0.0683], ["C", 0.6667, 0.5, 0.0683], ["C", 0.8333, 0.8333, 0.0683], ["C", 0.6667, 1.0, 0.0683], ["C", 0.8333, 0.3333, 0.0683], ["C", 0.0, 0.6667, 0.0683], ["C", 0.0, 0.1667, 0.0683], ["Si", 0.1667, 0.5, 0.1095], ["Si", 0.3333, 0.8333, 0.1095], ["Si", 0.1667, 1.0, 0.1095], ["Si", 0.3333, 0.3333, 0.1095], ["Si", 0.5, 0.6667, 0.1095], ["Si", 0.5, 0.1667, 0.1095], ["Si", 0.6667, 0.5, 0.1095], ["Si", 0.8333, 0.8333, 0.1095], ["Si", 0.6667, 1.0, 0.1095], ["Si", 0.8333, 0.3333, 0.1095], ["Si", 0.0, 0.6667, 0.1095], ["Si", 0.0, 0.1667, 0.1095], ["C", 0.1667, 0.6667, 0.1232], ["C", 0.3333, 0.0, 0.1232], ["C", 0.1667, 0.1667, 0.1232], ["C", 0.3333, 0.5, 0.1232], ["C", 0.5, 0.8333, 0.1232], ["C", 0.5, 0.3333, 0.1232], ["C", 0.6667, 0.6667, 0.1232], ["C", 0.8333, 0.0, 0.1232], ["C", 0.6667, 0.1667, 0.1232], ["C", 0.8333, 0.5, 0.1232], ["C", 0.0, 0.8333, 0.1232], ["C", 0.0, 0.3333, 0.1232], ["Si", 0.1667, 0.6667, 0.1643], ["Si", 0.3333, 0.0, 0.1643], ["Si", 0.1667, 0.1667, 0.1643], ["Si", 0.3333, 0.5, 0.1643], ["Si", 0.5, 0.8333, 0.1643], ["Si", 0.5, 0.3333, 0.1643], ["Si", 0.6667, 0.6667, 0.1643], ["Si", 0.8333, 0.0, 0.1643], ["Si", 0.6667, 0.1667, 0.1643], ["Si", 0.8333, 0.5, 0.1643], ["Si", 0.0, 0.8333, 0.1643], ["Si", 0.0, 0.3333, 0.1643], ["C", 1.0, 0.5, 0.1778], ["C", 0.1667, 0.8333, 0.1778], ["C", 0.0, 0.0, 0.1778], ["C", 0.1667, 0.3333, 0.1778], ["C", 0.3333, 0.6667, 0.1778], ["C", 0.3333, 0.1667, 0.1778], ["C", 0.5, 0.5, 0.1778], ["C", 0.6667, 0.8333, 0.1778], ["C", 0.5, 1.0, 0.1778], ["C", 0.6667, 0.3333, 0.1778], ["C", 0.8333, 0.6667, 0.1778], ["C", 0.8333, 0.1667, 0.1778], ["Si", 1.0, 0.5, 0.219], ["Si", 0.1667, 0.8333, 0.219], ["Si", 0.0, 0.0, 0.219], ["Si", 0.1667, 0.3333, 0.219], ["Si", 0.3333, 0.6667, 0.219], ["Si", 0.3333, 0.1667, 0.219], ["Si", 0.5, 0.5, 0.219], ["Si", 0.6667, 0.8333, 0.219], ["Si", 0.5, 1.0, 0.219], ["Si", 0.6667, 0.3333, 0.219], ["Si", 0.8333, 0.6667, 0.219], ["Si", 0.8333, 0.1667, 0.219], ["C", 0.1667, 0.6667, 0.2327], ["C", 0.3333, 0.0, 0.2327], ["C", 0.1667, 0.1667, 0.2327], ["C", 0.3333, 0.5, 0.2327], ["C", 0.5, 0.8333, 0.2327], ["C", 0.5, 0.3333, 0.2327], ["C", 0.6667, 0.6667, 0.2327], ["C", 0.8333, 0.0, 0.2327], ["C", 0.6667, 0.1667, 0.2327], ["C", 0.8333, 0.5, 0.2327], ["C", 0.0, 0.8333, 0.2327], ["C", 0.0, 0.3333, 0.2327], ["H", 0.1667, 0.6667, 0.256], ["H", 0.3333, 0.0, 0.256], ["H", 0.1667, 0.1667, 0.256], ["H", 0.3333, 0.5, 0.256], ["H", 0.5, 0.8333, 0.256], ["H", 0.5, 0.3333, 0.256], ["H", 0.6667, 0.6667, 0.256], ["H", 0.8333, 0.0, 0.256], ["H", 0.6667, 0.1667, 0.256], ["H", 0.8333, 0.5, 0.256], ["H", 0.0, 0.8333, 0.256], ["H", 0.0, 0.3333, 0.256], ["O", 0.3391, 0.6664, 0.6348], ["Si", 0.9188, 0.5764, 0.8722], ["O", 0.6698, 0.8152, 0.6334], ["Si", 0.7065, 0.7078, 0.6574], ["O", 0.7693, 0.8301, 0.7474], ["La", 0.97, 0.6646, 0.6661], ["O", 0.998, 0.4804, 0.8662], ["O", 0.1062, 0.255, 0.7516], ["O", 0.1679, 0.5411, 0.9181], ["O", 0.4583, 0.6759, 0.9186], ["O", 0.1611, 0.6371, 0.7588], ["O", 0.2063, 0.0284, 0.6771], ["Si", 0.3539, 0.6165, 0.8045], ["O", 0.1545, 0.2065, 0.8442], ["O", 0.3193, 0.1592, 0.629], ["O", 0.7366, 0.7701, 0.8591], ["Si", 0.7639, 0.8538, 0.8907], ["Si", 0.6383, 0.3742, 0.6662], ["O", 0.3276, 0.8237, 0.8724], ["O", 0.4094, 0.556, 0.7784], ["O", 0.1897, 0.8355, 0.9635], ["O", 0.3249, 0.7055, 0.7079], ["O", 0.9973, 0.0048, 0.9644], ["O", 0.4086, 0.7931, 0.7981], ["O", 0.3179, 0.9629, 0.7695], ["Si", 0.3817, 0.9993, 0.871], ["O", 0.8301, 0.2701, 0.7767], ["O", 0.4633, 0.0534, 0.6965], ["La", 0.7813, 0.2385, 0.8732], ["O", 0.3046, 0.6474, 0.9666], ["O", 0.5145, 0.5118, 0.6305], ["O", 0.7252, 0.3519, 0.8198], ["O", 0.7927, 0.6483, 0.787], ["O", 0.8338, 0.1283, 0.836], ["La", 0.9624, 0.9947, 0.7114], ["O", 0.816, 0.6877, 0.6299], ["O", 0.9385, 0.9497, 0.8934], ["O", 0.5217, 0.5324, 0.9606], ["Si", 0.18, 0.019, 0.6423], ["O", 0.6545, 0.3378, 0.6326], ["La", 0.683, 0.1728, 0.7261], ["Si", 0.5801, 0.6846, 0.9403], ["O", 0.0138, 0.7229, 0.8903], ["O", 0.8726, 0.9229, 0.8014], ["O", 0.7512, 0.4606, 0.8819], ["O", 0.9886, 0.5003, 0.6335], ["Si", 0.4497, 0.9346, 0.7772], ["O", 0.0208, 0.8728, 0.7591], ["Si", 0.3648, 0.1286, 0.6955], ["Si", 0.8547, 0.811, 0.7748], ["Si", 0.1639, 0.9421, 0.7813], ["O", 0.017, 0.4997, 0.966], ["O", 0.8058, 0.0852, 0.7015], ["Si", 0.1652, 0.6321, 0.7239], ["O", 0.308, 0.1535, 0.7257], ["O", 0.7188, 0.733, 0.9179], ["O", 0.351, 0.1868, 0.9622], ["La", 0.0086, 0.1954, 0.8015], ["O", 0.6964, 0.5458, 0.6725], ["O", 0.8186, 0.1745, 0.9653], ["O", 0.0648, 0.6871, 0.7093], ["O", 0.7477, 0.3404, 0.6853], ["La", 0.9826, 0.5725, 0.7954], ["O", 0.6668, 0.3153, 0.9659], ["O", 0.4102, 0.3304, 0.8753], ["O", 0.0897, 0.4531, 0.715], ["O", 0.5694, 0.691, 0.6803], ["O", 0.4471, 0.634, 0.8345], ["La", 0.2471, 0.5627, 0.8702], ["O", 0.0315, 0.0128, 0.6315], ["La", 0.9412, 0.286, 0.6646], ["O", 0.8087, 0.1412, 0.6307], ["O", 0.8336, 0.6622, 0.9649], ["La", 0.0095, 0.8978, 0.8472], ["La", 0.4861, 0.2896, 0.9221], ["O", 0.1684, 0.3637, 0.9638], ["Si", 0.159, 0.5031, 0.9516], ["O", 0.5931, 0.2779, 0.7662], ["La", 0.3674, 0.8365, 0.9285], ["La", 0.3491, 0.4622, 0.665], ["Si", 0.68, 0.2465, 0.7919], ["La", 0.5158, 0.6989, 0.7337], ["O", 0.9002, 0.6358, 0.8404], ["O", 0.1127, 0.8262, 0.8075], ["O", 0.5342, 0.9289, 0.7489], ["Si", 0.1625, 0.3504, 0.7224], ["O", 0.4212, 0.3154, 0.8196], ["O", 0.1561, 0.3355, 0.6322], ["O", 0.3392, 0.4478, 0.722], ["O", 0.1854, 0.5252, 0.8151], ["O", 0.3659, 0.0404, 0.9047], ["O", 0.5308, 0.0265, 0.9651], ["La", 0.4933, 0.8715, 0.6659], ["Si", 0.317, 0.2313, 0.8473], ["O", 0.4848, 0.0028, 0.6307], ["O", 0.8549, 0.8168, 0.6773], ["La", 0.9944, 0.8364, 0.9342], ["O", 0.5711, 0.0672, 0.7981], ["O", 0.6816, 0.9453, 0.8887], ["Si", 0.6784, 0.1767, 0.9528], ["O", 0.6586, 0.191, 0.9191], ["O", 0.1168, 0.2488, 0.6933], ["O", 0.1861, 0.0978, 0.7904], ["O", 0.4689, 0.289, 0.679], ["La", 0.3782, 0.3013, 0.7663], ["O", 0.2874, 0.0588, 0.8521], ["La", 0.6369, 0.5182, 0.8379], ["O", 0.5445, 0.0782, 0.8586], ["O", 0.1632, 0.8619, 0.6316], ["O", 0.6374, 0.8161, 0.9643], ["La", 0.6235, 0.9096, 0.8369]]}, "structure_after_r2scan": {"lattice_angstrom": [[9.228, 5.328, 0.0], [-9.228, 5.328, 0.0], [0.0, 0.0, 45.987]], "sites_fractional": [["Si", 0.9958, 0.4966, 0.5977], ["Si", 0.1655, 0.8329, 0.5944], ["Si", 0.0017, 0.0004, 0.5954], ["Si", 0.1631, 0.3323, 0.5965], ["Si", 0.3338, 0.6642, 0.5986], ["Si", 0.3321, 0.1668, 0.5933], ["Si", 0.5026, 0.5022, 0.5953], ["Si", 0.667, 0.8284, 0.5971], ["Si", 0.4973, 0.9987, 0.5961], ["Si", 0.663, 0.3307, 0.5966], ["Si", 0.8274, 0.6664, 0.5943], ["Si", 0.8268, 0.1602, 0.5958], ["C", 0.1658, 0.6646, 0.5841], ["C", 0.3315, 0.9987, 0.5812], ["C", 0.1651, 0.1676, 0.5815], ["C", 0.3321, 0.4987, 0.5832], ["C", 0.5004, 0.8315, 0.5836], ["C", 0.4993, 0.3333, 0.5823], ["C", 0.6644, 0.6662, 0.5807], ["C", 0.8328, 0.996, 0.583], ["C", 0.6636, 0.1659, 0.5823], ["C", 0.8307, 0.4987, 0.5832], ["C", 0.9983, 0.8319, 0.5818], ["C", 0.996, 0.3311, 0.583], ["Si", 0.1667, 0.666, 0.5419], ["Si", 0.3331, 0.9995, 0.5407], ["Si", 0.1659, 0.1671, 0.5408], ["Si", 0.3331, 0.5, 0.5418], ["Si", 0.5002, 0.8325, 0.542], ["Si", 0.5001, 0.3334, 0.5411], ["Si", 0.6659, 0.6668, 0.5406], ["Si", 0.8331, 0.9988, 0.5415], ["Si", 0.6661, 0.1667, 0.5414], ["Si", 0.8328, 0.4992, 0.5416], ["Si", 0.9996, 0.8331, 0.5409], ["Si", 0.9992, 0.3331, 0.5417], ["C", 0.1667, 0.5, 0.5276], ["C", 0.3333, 0.8333, 0.5276], ["C", 0.1667, 1.0, 0.5276], ["C", 0.3333, 0.3333, 0.5276], ["C", 0.5, 0.6667, 0.5276], ["C", 0.5, 0.1667, 0.5276], ["C", 0.6667, 0.5, 0.5276], ["C", 0.8333, 0.8333, 0.5276], ["C", 0.6667, 1.0, 0.5276], ["C", 0.8333, 0.3333, 0.5276], ["C", 0.0, 0.6667, 0.5276], ["C", 0.0, 0.1667, 0.5276], ["Si", 0.1667, 0.5, 0.4864], ["Si", 0.3333, 0.8333, 0.4864], ["Si", 0.1667, 1.0, 0.4864], ["Si", 0.3333, 0.3333, 0.4864], ["Si", 0.5, 0.6667, 0.4864], ["Si", 0.5, 0.1667, 0.4864], ["Si", 0.6667, 0.5, 0.4864], ["Si", 0.8333, 0.8333, 0.4864], ["Si", 0.6667, 1.0, 0.4864], ["Si", 0.8333, 0.3333, 0.4864], ["Si", 0.0, 0.6667, 0.4864], ["Si", 0.0, 0.1667, 0.4864], ["C", 0.1667, 0.6667, 0.4727], ["C", 0.3333, 0.0, 0.4727], ["C", 0.1667, 0.1667, 0.4727], ["C", 0.3333, 0.5, 0.4727], ["C", 0.5, 0.8333, 0.4727], ["C", 0.5, 0.3333, 0.4727], ["C", 0.6667, 0.6667, 0.4727], ["C", 0.8333, 0.0, 0.4727], ["C", 0.6667, 0.1667, 0.4727], ["C", 0.8333, 0.5, 0.4727], ["C", 0.0, 0.8333, 0.4727], ["C", 0.0, 0.3333, 0.4727], ["Si", 0.1667, 0.6667, 0.4316], ["Si", 0.3333, 0.0, 0.4316], ["Si", 0.1667, 0.1667, 0.4316], ["Si", 0.3333, 0.5, 0.4316], ["Si", 0.5, 0.8333, 0.4316], ["Si", 0.5, 0.3333, 0.4316], ["Si", 0.6667, 0.6667, 0.4316], ["Si", 0.8333, 0.0, 0.4316], ["Si", 0.6667, 0.1667, 0.4316], ["Si", 0.8333, 0.5, 0.4316], ["Si", 0.0, 0.8333, 0.4316], ["Si", 0.0, 0.3333, 0.4316], ["C", 1.0, 0.5, 0.4181], ["C", 0.1667, 0.8333, 0.4181], ["C", 0.0, 0.0, 0.4181], ["C", 0.1667, 0.3333, 0.4181], ["C", 0.3333, 0.6667, 0.4181], ["C", 0.3333, 0.1667, 0.4181], ["C", 0.5, 0.5, 0.4181], ["C", 0.6667, 0.8333, 0.4181], ["C", 0.5, 1.0, 0.4181], ["C", 0.6667, 0.3333, 0.4181], ["C", 0.8333, 0.6667, 0.4181], ["C", 0.8333, 0.1667, 0.4181], ["Si", 1.0, 0.5, 0.3769], ["Si", 0.1667, 0.8333, 0.3769], ["Si", 0.0, 0.0, 0.3769], ["Si", 0.1667, 0.3333, 0.3769], ["Si", 0.3333, 0.6667, 0.3769], ["Si", 0.3333, 0.1667, 0.3769], ["Si", 0.5, 0.5, 0.3769], ["Si", 0.6667, 0.8333, 0.3769], ["Si", 0.5, 1.0, 0.3769], ["Si", 0.6667, 0.3333, 0.3769], ["Si", 0.8333, 0.6667, 0.3769], ["Si", 0.8333, 0.1667, 0.3769], ["C", 0.1667, 0.6667, 0.3632], ["C", 0.3333, 0.0, 0.3632], ["C", 0.1667, 0.1667, 0.3632], ["C", 0.3333, 0.5, 0.3632], ["C", 0.5, 0.8333, 0.3632], ["C", 0.5, 0.3333, 0.3632], ["C", 0.6667, 0.6667, 0.3632], ["C", 0.8333, 0.0, 0.3632], ["C", 0.6667, 0.1667, 0.3632], ["C", 0.8333, 0.5, 0.3632], ["C", 0.0, 0.8333, 0.3632], ["C", 0.0, 0.3333, 0.3632], ["H", 0.1667, 0.6667, 0.3399], ["H", 0.3333, 0.0, 0.3399], ["H", 0.1667, 0.1667, 0.3399], ["H", 0.3333, 0.5, 0.3399], ["H", 0.5, 0.8333, 0.3399], ["H", 0.5, 0.3333, 0.3399], ["H", 0.6667, 0.6667, 0.3399], ["H", 0.8333, 0.0, 0.3399], ["H", 0.6667, 0.1667, 0.3399], ["H", 0.8333, 0.5, 0.3399], ["H", 0.0, 0.8333, 0.3399], ["H", 0.0, 0.3333, 0.3399], ["Si", 0.0005, 0.4999, 0.0014], ["Si", 0.1728, 0.8343, 0.9987], ["Si", 0.0009, 0.0002, 0.9984], ["Si", 0.1674, 0.3341, 0.9998], ["Si", 0.3289, 0.6635, 0.0023], ["Si", 0.3355, 0.1699, 0.9975], ["Si", 0.5063, 0.5056, 0.9983], ["Si", 0.6635, 0.8305, 0.9996], ["Si", 0.5033, 0.0039, 0.002], ["Si", 0.6683, 0.3344, 0.0016], ["Si", 0.8369, 0.6679, 0.9994], ["Si", 0.8353, 0.1673, 0.0013], ["C", 0.1659, 0.667, 0.0148], ["C", 0.3361, 0.0037, 0.0129], ["C", 0.1684, 0.1683, 0.0123], ["C", 0.337, 0.4998, 0.0133], ["C", 0.4981, 0.8331, 0.0133], ["C", 0.5018, 0.3372, 0.0124], ["C", 0.669, 0.6686, 0.0134], ["C", 0.8315, 0.9981, 0.0127], ["C", 0.6691, 0.1683, 0.0152], ["C", 0.8344, 0.5, 0.0138], ["C", 0.0047, 0.8349, 0.0129], ["C", 0.0013, 0.3327, 0.0143], ["Si", 0.166, 0.6671, 0.0552], ["Si", 0.3332, 0.0008, 0.0543], ["Si", 0.1671, 0.1669, 0.0539], ["Si", 0.3343, 0.4994, 0.0546], ["Si", 0.4994, 0.8331, 0.0549], ["Si", 0.4999, 0.3344, 0.0542], ["Si", 0.667, 0.6669, 0.0544], ["Si", 0.8329, 0.9991, 0.0543], ["Si", 0.6671, 0.167, 0.0556], ["Si", 0.8337, 0.5002, 0.0548], ["Si", 0.0012, 0.8337, 0.054], ["Si", 0.0002, 0.3328, 0.055], ["C", 0.1667, 0.5, 0.0683], ["C", 0.3333, 0.8333, 0.0683], ["C", 0.1667, 1.0, 0.0683], ["C", 0.3333, 0.3333, 0.0683], ["C", 0.5, 0.6667, 0.0683], ["C", 0.5, 0.1667, 0.0683], ["C", 0.6667, 0.5, 0.0683], ["C", 0.8333, 0.8333, 0.0683], ["C", 0.6667, 1.0, 0.0683], ["C", 0.8333, 0.3333, 0.0683], ["C", 0.0, 0.6667, 0.0683], ["C", 0.0, 0.1667, 0.0683], ["Si", 0.1667, 0.5, 0.1095], ["Si", 0.3333, 0.8333, 0.1095], ["Si", 0.1667, 1.0, 0.1095], ["Si", 0.3333, 0.3333, 0.1095], ["Si", 0.5, 0.6667, 0.1095], ["Si", 0.5, 0.1667, 0.1095], ["Si", 0.6667, 0.5, 0.1095], ["Si", 0.8333, 0.8333, 0.1095], ["Si", 0.6667, 1.0, 0.1095], ["Si", 0.8333, 0.3333, 0.1095], ["Si", 0.0, 0.6667, 0.1095], ["Si", 0.0, 0.1667, 0.1095], ["C", 0.1667, 0.6667, 0.1232], ["C", 0.3333, 0.0, 0.1232], ["C", 0.1667, 0.1667, 0.1232], ["C", 0.3333, 0.5, 0.1232], ["C", 0.5, 0.8333, 0.1232], ["C", 0.5, 0.3333, 0.1232], ["C", 0.6667, 0.6667, 0.1232], ["C", 0.8333, 0.0, 0.1232], ["C", 0.6667, 0.1667, 0.1232], ["C", 0.8333, 0.5, 0.1232], ["C", 0.0, 0.8333, 0.1232], ["C", 0.0, 0.3333, 0.1232], ["Si", 0.1667, 0.6667, 0.1643], ["Si", 0.3333, 0.0, 0.1643], ["Si", 0.1667, 0.1667, 0.1643], ["Si", 0.3333, 0.5, 0.1643], ["Si", 0.5, 0.8333, 0.1643], ["Si", 0.5, 0.3333, 0.1643], ["Si", 0.6667, 0.6667, 0.1643], ["Si", 0.8333, 0.0, 0.1643], ["Si", 0.6667, 0.1667, 0.1643], ["Si", 0.8333, 0.5, 0.1643], ["Si", 0.0, 0.8333, 0.1643], ["Si", 0.0, 0.3333, 0.1643], ["C", 1.0, 0.5, 0.1778], ["C", 0.1667, 0.8333, 0.1778], ["C", 0.0, 0.0, 0.1778], ["C", 0.1667, 0.3333, 0.1778], ["C", 0.3333, 0.6667, 0.1778], ["C", 0.3333, 0.1667, 0.1778], ["C", 0.5, 0.5, 0.1778], ["C", 0.6667, 0.8333, 0.1778], ["C", 0.5, 1.0, 0.1778], ["C", 0.6667, 0.3333, 0.1778], ["C", 0.8333, 0.6667, 0.1778], ["C", 0.8333, 0.1667, 0.1778], ["Si", 1.0, 0.5, 0.219], ["Si", 0.1667, 0.8333, 0.219], ["Si", 0.0, 0.0, 0.219], ["Si", 0.1667, 0.3333, 0.219], ["Si", 0.3333, 0.6667, 0.219], ["Si", 0.3333, 0.1667, 0.219], ["Si", 0.5, 0.5, 0.219], ["Si", 0.6667, 0.8333, 0.219], ["Si", 0.5, 1.0, 0.219], ["Si", 0.6667, 0.3333, 0.219], ["Si", 0.8333, 0.6667, 0.219], ["Si", 0.8333, 0.1667, 0.219], ["C", 0.1667, 0.6667, 0.2327], ["C", 0.3333, 0.0, 0.2327], ["C", 0.1667, 0.1667, 0.2327], ["C", 0.3333, 0.5, 0.2327], ["C", 0.5, 0.8333, 0.2327], ["C", 0.5, 0.3333, 0.2327], ["C", 0.6667, 0.6667, 0.2327], ["C", 0.8333, 0.0, 0.2327], ["C", 0.6667, 0.1667, 0.2327], ["C", 0.8333, 0.5, 0.2327], ["C", 0.0, 0.8333, 0.2327], ["C", 0.0, 0.3333, 0.2327], ["H", 0.1667, 0.6667, 0.256], ["H", 0.3333, 0.0, 0.256], ["H", 0.1667, 0.1667, 0.256], ["H", 0.3333, 0.5, 0.256], ["H", 0.5, 0.8333, 0.256], ["H", 0.5, 0.3333, 0.256], ["H", 0.6667, 0.6667, 0.256], ["H", 0.8333, 0.0, 0.256], ["H", 0.6667, 0.1667, 0.256], ["H", 0.8333, 0.5, 0.256], ["H", 0.0, 0.8333, 0.256], ["H", 0.0, 0.3333, 0.256], ["O", 0.3387, 0.6596, 0.6343], ["Si", 0.9155, 0.5631, 0.8721], ["O", 0.6696, 0.8091, 0.6332], ["Si", 0.6969, 0.6886, 0.6559], ["O", 0.7689, 0.8076, 0.7471], ["La", 0.9641, 0.6526, 0.6663], ["O", 0.9961, 0.4683, 0.8654], ["O", 0.1022, 0.2282, 0.7509], ["O", 0.1657, 0.5287, 0.9179], ["O", 0.4575, 0.661, 0.9183], ["O", 0.1533, 0.6096, 0.7586], ["O", 0.2063, 0.012, 0.6772], ["Si", 0.353, 0.5931, 0.8046], ["O", 0.1469, 0.1835, 0.8432], ["O", 0.3169, 0.153, 0.6293], ["O", 0.7299, 0.757, 0.8598], ["Si", 0.762, 0.8425, 0.8913], ["Si", 0.6376, 0.357, 0.6663], ["O", 0.3355, 0.8122, 0.8715], ["O", 0.4112, 0.5325, 0.779], ["O", 0.1935, 0.8332, 0.9633], ["O", 0.3251, 0.6833, 0.7085], ["O", 0.9978, 0.9993, 0.9638], ["O", 0.4078, 0.7691, 0.7975], ["O", 0.3152, 0.937, 0.7691], ["Si", 0.3782, 0.9851, 0.8713], ["O", 0.8263, 0.2435, 0.7772], ["O", 0.4631, 0.0337, 0.6964], ["La", 0.7797, 0.2252, 0.8728], ["O", 0.3039, 0.6423, 0.9663], ["O", 0.5245, 0.5175, 0.6307], ["O", 0.7254, 0.3317, 0.8201], ["O", 0.7868, 0.6225, 0.7866], ["O", 0.8232, 0.1037, 0.8361], ["La", 0.9571, 0.9746, 0.7113], ["O", 0.8139, 0.6771, 0.6295], ["O", 0.9368, 0.9391, 0.8932], ["O", 0.5222, 0.5245, 0.961], ["Si", 0.1794, 0.01, 0.6425], ["O", 0.6523, 0.3269, 0.6323], ["La", 0.6831, 0.1553, 0.7266], ["Si", 0.5797, 0.674, 0.9406], ["O", 0.0114, 0.7107, 0.8899], ["O", 0.8746, 0.899, 0.8011], ["O", 0.7476, 0.4469, 0.8815], ["O", 0.9879, 0.4937, 0.6335], ["Si", 0.4489, 0.9127, 0.7772], ["O", 0.0194, 0.8448, 0.759], ["Si", 0.3648, 0.109, 0.6956], ["Si", 0.8535, 0.7861, 0.7745], ["Si", 0.162, 0.9174, 0.7814], ["O", 0.0168, 0.4977, 0.9658], ["O", 0.8093, 0.0738, 0.7014], ["Si", 0.1636, 0.6076, 0.7237], ["O", 0.3106, 0.1334, 0.726], ["O", 0.7196, 0.7236, 0.9186], ["O", 0.3481, 0.182, 0.9623], ["La", 0.9988, 0.1667, 0.8011], ["O", 0.6918, 0.5277, 0.6721], ["O", 0.8195, 0.1726, 0.9653], ["O", 0.0645, 0.6613, 0.708], ["O", 0.7471, 0.3234, 0.6851], ["La", 0.9831, 0.5518, 0.7963], ["O", 0.6663, 0.3117, 0.9655], ["O", 0.3974, 0.3117, 0.8759], ["O", 0.0918, 0.4298, 0.7144], ["O", 0.5637, 0.6735, 0.6798], ["O", 0.445, 0.6135, 0.835], ["La", 0.2456, 0.5481, 0.8707], ["O", 0.0319, 0.0058, 0.6316], ["La", 0.9443, 0.2753, 0.665], ["O", 0.8112, 0.1397, 0.6305], ["O", 0.8355, 0.6606, 0.9648], ["La", 0.0048, 0.8813, 0.8472], ["La", 0.4792, 0.276, 0.9219], ["O", 0.1653, 0.3588, 0.964], ["Si", 0.1576, 0.4983, 0.9516], ["O", 0.5925, 0.256, 0.7667], ["La", 0.3843, 0.834, 0.929], ["La", 0.3505, 0.4438, 0.6653], ["Si", 0.6778, 0.2233, 0.7926], ["La", 0.5147, 0.6783, 0.7344], ["O", 0.895, 0.6206, 0.8403], ["O", 0.1123, 0.8043, 0.8081], ["O", 0.5367, 0.9107, 0.7491], ["Si", 0.1633, 0.3263, 0.7222], ["O", 0.4178, 0.2958, 0.8203], ["O", 0.1584, 0.3314, 0.6322], ["O", 0.3401, 0.4253, 0.7221], ["O", 0.1841, 0.5029, 0.8149], ["O", 0.3586, 0.0216, 0.905], ["O", 0.5321, 0.0239, 0.9654], ["La", 0.4901, 0.8556, 0.6652], ["Si", 0.31, 0.2125, 0.8475], ["O", 0.485, 0.9947, 0.6309], ["O", 0.8451, 0.7987, 0.6769], ["La", 0.9979, 0.83, 0.9341], ["O", 0.5655, 0.0441, 0.799], ["O", 0.677, 0.9324, 0.8904], ["Si", 0.6791, 0.1737, 0.9528], ["O", 0.6563, 0.1797, 0.9191], ["O", 0.1194, 0.228, 0.6925], ["O", 0.184, 0.0735, 0.7899], ["O", 0.4678, 0.2689, 0.6788], ["La", 0.3757, 0.2757, 0.767], ["O", 0.2816, 0.0405, 0.8524], ["La", 0.6345, 0.5023, 0.8372], ["O", 0.5417, 0.0712, 0.8593], ["O", 0.1623, 0.8541, 0.6312], ["O", 0.6299, 0.8081, 0.9639], ["La", 0.6065, 0.8894, 0.8394]]}, "definitions": "The barrier for holes is the channel's valence edge less the insulator's, and that for electrons is the insulator's conduction edge less the channel's. By our own rule, the glass's valence edge passes over one filled level for every 20 anions, which in oxides usually puts it 0.2 to 0.7 eV under the highest, and with nitrogen can put it further. Its conduction edge passes over up to as many empty levels that are spread over fewer than ten atoms.", "run_times": ["r²SCAN and HSE06 on the channel's crystal (8 atoms): 8 s on 16 vCPUs (Intel Xeon).", "melt, quench and vibrations of the glass with PET-MAD, 6 runs (99 atoms): 2,179 to 2,580 s each on 4 vCPUs (AMD EPYC).", "r²SCAN relaxation of the glass in the DFT code, 6 runs (99 atoms): 121 to 336 s each on 16 vCPUs (AMD EPYC, Intel Xeon).", "levels of the glass in the DFT code, once with HSE06 and twice with dielectric-dependent PBE0, 6 runs (99 atoms): 197 to 767 s each on 16 vCPUs (AMD EPYC, Intel Xeon).", "melt and quench of the insulator on the channel with PET-MAD, 10 runs (279 atoms): 674 to 1,968 s each on 16 vCPUs (AMD EPYC, Intel Xeon).", "r²SCAN relaxation of the stack in the DFT code, 10 runs (375 atoms): 196 to 589 s each on 16 vCPUs (AMD EPYC, Intel Xeon)."]}